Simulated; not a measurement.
{"formula": "Sr2MgSb2", "space_group": "Cmc2_1", "property": "relaxed structure and formation energy", "method": {"name": "r²SCAN+rVV10", "program": "dft", "known_error": "On compounds with a large volume per atom in our tests, it missed measured formation enthalpies by 0.06 eV per atom and volumes by 1.7% on average. Its competing phases and elements may have used one too. Put on one zero, their energies agreed within 0.13 meV per atom in nine of ten, but about one magnetic run in fifty ended in another state."}, "notes": ["A learned potential took the relaxation's first steps, and DFT finished it. No distortion of lower symmetry was looked for, except any that an order of spins or orbitals brings, so the crystal may be unstable against one.", "The values with spin–orbit coupling rest on a further run, with no atom moved. All the others leave it out.", "The hull is built from a list of measured and predicted phases of these elements, in the same method. Most of those were relaxed by a learned potential and then loosely by DFT, which in a few left the potential's cell as it was.", "A label such as Sr1 counts that element's sites, in the structure's order.", "Our list of phases has no other structure of this formula, so none was compared.", "Without spin–orbit coupling, a narrow gap in r²SCAN+rVV10 of a compound of Sb, Te, Hg or Tl can be too wide as well as too narrow.", "With spin–orbit coupling a gap in r²SCAN+rVV10 is usually too narrow, so it needn't be nearer the real one than the gap without."], "structure": {"cell": {"a": 4.766, "b": 17.834, "c": 7.938}, "sites": [["Sr", "4a", 0, 0.0293, 0], ["Sr", "4a", 0, 0.2027, 0.3264], ["Mg", "4a", 0, 0.4051, 0.1545], ["Sb", "4a", 0, 0.1713, 0.7423], ["Sb", "4a", 0, 0.4364, 0.7891]], "relaxed_in": "r²SCAN+rVV10", "before_relaxation": {"source": "a calculated one, made by putting other elements into a structure from the Materials Project or the Crystallography Open Database and relaxing it with the learned potential PET-OMat", "space_group": "Cmc2_1", "cell": {"a": 4.796, "b": 17.923, "c": 8.075}, "sites": [["Sr", "4a", 0, 0.0301, 0], ["Sr", "4a", 0, 0.2028, 0.3323], ["Mg", "4a", 0, 0.4062, 0.1539], ["Sb", "4a", 0, 0.1717, 0.7412], ["Sb", "4a", 0, 0.4363, 0.7904]]}}, "values": {"formation_energy_eV_per_atom": -1.123, "energy_above_hull_meV_per_atom": 0, "cohesive_energy_eV_per_atom": 3.38, "band_gap_eV": 1.17, "gap_is_direct": false, "least_direct_gap_eV": 1.4, "density_g_per_cm3": 4.36, "volume_Å3_per_atom": 33.74, "magnetic_order": "none", "formation_energy_with_spin_orbit_eV_per_atom": -1.123, "band_gap_with_spin_orbit_eV": 1.01, "least_direct_gap_with_spin_orbit_eV": 1.29, "dimensions_of_bonding": 3, "is_polar": true, "nearest_neighbours_Å": {"Mg–Sb": 2.83, "Sr–Sb": 3.26}, "neighbours": {"Sr1": "5 Sb (1 at 3.26, 2 at 3.35 and 2 at 3.36 Å), 4 Mg (2 at 3.48 and 2 at 3.82 Å) and 3 Sr (1 at 4.03 and 2 at 4.10 Å) [1 more Sb at 4.06 Å]", "Sr2": "5 Sb (2 at 3.34, 1 at 3.35 and 2 at 3.45 Å), 3 Mg (1 at 3.86 and 2 at 4.02 Å) and 1 Sr at 4.03 Å", "Mg": "4 Sb (2 at 2.83, 1 at 2.95 and 1 at 3.02 Å) and 5 Sr (2 at 3.48, 2 at 3.82 and 1 at 3.86 Å)", "Sb1": "2 Mg at 2.83 Å (115° apart) and 4 Sr (1 at 3.26, 2 at 3.34 and 1 at 3.35 Å)", "Sb2": "2 Mg at 2.95 and 3.02 Å (122° apart) and 6 Sr (2 at 3.35, 2 at 3.36 and 2 at 3.45 Å)"}, "lowest_mixture_of_other_formulas": [{"formula": "Sr3Sb2", "space_group": "Pnma", "share_of_atoms": 0.5, "formation_energy_eV_per_atom": -1.257, "structure_is_by_analogy": true}, {"formula": "SrMg2Sb2", "space_group": "P-3m1", "share_of_atoms": 0.5, "formation_energy_eV_per_atom": -0.931, "structure_is_from": "the Materials Project"}], "energy_above_that_mixture_meV_per_atom": -29}, "notes_on_the_results": {"notes": ["The formation energy is relative to fcc Sr (ferromagnetic in r²SCAN+rVV10, unlike the real metal; the moments lower it by about 8 meV per atom), hcp Mg and rhombohedral Sb.", "The relaxed crystal is itself among the listed phases, one from OQMD.", "No moments survive from a start with parallel spins.", "The band gap is indirect, from a point near k = (0.04, 0.11, 0) to the zone-boundary point k = (0, 1, 0). The least direct gap lies at the zone-boundary point k = (0, 1, 0). Here k is in the reciprocal axes of the conventional cell."]}, "run_times": {"relaxation_and_ground_state": ["The learned potential PET-MAD, first guess at the structure, which DFT may not use (10 atoms): 12 s on 4 vCPUs (AMD EPYC).", "r²SCAN+rVV10 single point, 3 runs (10 atoms): from 12 s (24 k-points) to 27 s (144 k-points) on 4 vCPUs (AMD EPYC), summing to 64 s.", "r²SCAN+rVV10 relaxation (10 atoms, 36 k-points, 5 steps): 28 s on 4 vCPUs (AMD EPYC).", "r²SCAN+rVV10 single point with band energies (10 atoms, 36 k-points, bands at 62 k-points): 11 s on 16 vCPUs (AMD EPYC).", "r²SCAN+rVV10 single point with band energies, 2 runs (10 atoms, 36 k-points): 18 s (bands at 11 k-points) and 19 s (bands at 17 k-points) on 4 vCPUs (AMD EPYC).", "r²SCAN+rVV10+SOC single point with band energies, 2 runs (10 atoms, 24 k-points): 19 s (with a search for the band edges over many further k-points) and 21 s (bands at 13 k-points) on 16 vCPUs (AMD EPYC).", "Together these used 23 vCPU-minutes."]}}